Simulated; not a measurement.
{"what": "the P 2p and O 1s XPS lines at a defect", "defect": "a dangling bond on Si, backed by three O", "passivant": "P in place of the Si", "place": "4.3 Å into the amorphous SiO₂ from interface 2, Si(110) under SiO₂", "stack": "SiO₂ on Si(110)", "series": ["XPS lines: one dangling bond's passivants (at H127, a dangling bond on Si, backed by three O) in a stack of SiO₂ on Si(110), by the passivant", "XPS lines: P in place of the Si on the dangling bonds in a stack of SiO₂ on Si(110)", "XPS lines: P in place of the X (X is the site's own atom), at the dangling bond that H127 leaves in a stack of SiO₂ on Si(110), and in stacks of the same bonding, by the channel's share of Ge"], "model": "The clean cell has 231 atoms and is 10.9 × 11.5 Å in the plane. It repeats 19 Å of Si and 12 Å of amorphous SiO₂, with no vacuum. In the plane the Si has r²SCAN's lattice constant (a = 5.444 Å). The film is one small, fully bonded network of about 2.3 g/cm³, which stands in for the glass. The channel's atoms with one, two and three bonds to O number 10, 1 and 0 at interface 1, and 10, 0 and 0 at interface 2. The cell is one of 48 networks that were annealed by switching bonds under a model of springs, with six H atoms on chosen sorts of site. The learned potential PET-MAD relaxed the lowest, and r²SCAN chose among eight for a low energy, a clean gap, a small field in the channel and a usual density. The cell was aged until 47 anneals and pushes with PET-MAD proposed nothing that r²SCAN put 0.01 eV lower. r²SCAN then relaxed its atoms and its period. A real interface has many local structures, and this is only one.", "method": "XPS binding energies by ΔSCF in VASP 6.6.1, with plane waves to 420 eV and PAW potentials, in the screened hybrid HSE06, the meta-GGA r²SCAN and the GGA PBEsol, each self-consistent. A binding energy is the total energy with one core electron taken from one atom, less the ground state's, with the atoms held. The valence electrons relax about the hole. The hole is spherical and has no spin, and the other core electrons are frozen, so there are no multiplets, spin–orbit splittings, satellites or widths. The structures were relaxed beforehand in our DFT code's HSE06. The runs have the one k-point (¼, ¼, ¼). The electron leaves the cell, and the hole's periodic images are removed by this study's own solution of Komsa and Pasquarello's model, with the layers' calculated optical permittivities. That leaves a lone hole at its nearest interface, with the thick layer on each side going on for ever, and with any layer of under 8.5 Å between them as it is. No layer has free carriers. The defect has the lowest form that a search found near its site, from starts that were built by rule or proposed by learned potentials. It's named as it was built, and its bonds show what it became. Only a few of the added and near atoms have a hole. Most near ones were picked for a bond to an added atom or for the largest change of their potential in our DFT code, so they aren't typical. Each charge has the spin that a search for lower electronic states found in our DFT code, and keeps it with the hole. Of the charges that stayed at the defect, those given are up to three that HSE06 has lowest as the Fermi level crosses the gap of Si, with the one at its top, and the neutral one of a bare O vacancy. None under −4 was tried, and those over +4 only for some impurities and added protons. The defect's own images are removed by that model too, with static permittivities, and its cell is lined up with the clean stack at the far atoms. The PAW files are H, O, P_GW and Si_GW. VASP's warning from BRMIX comes once, as a charged cell's run starts from neutral atoms' densities, and is harmless there. Where mixing didn't settle, a run went on by direct minimisation, and any error from FEXCP is that first try's.", "known_errors": "Against measurements, this study's HSE06 values (r²SCAN's at metals) were off on average by 0.32 eV (28.4%) in 55 shifts of atoms at interfaces or defects (with the right sign in 50 of the 51 of 0.3 eV or more), 0.33 eV (12.1%) in 16 shifts between layers (with the right sign in 16 of the 16 of 0.3 eV or more) and 0.42 eV (42% of a typical shift of 1 eV) in 38 lines counted from another element's or from a metal's Fermi level. Our marks are 25% with nine right signs in ten for each of the first two groups, and 0.5 eV for the third. By those, the first misses. Without GeO₂'s values, whose miss led us to change Ge's PAW file, the first group was 0.29 eV (26.6%) off, and the first misses. 49 more measured values have no calculated one. A measured peak's assignment to a bonding is itself often inferred, and some were measured on another shell, as Ga's and Ge's 3d. Of the shifts in the first two groups, O's 12 were 0.50 eV (32.1%) off. As a test of the frozen core, HSE06's shifts between gas molecules were set against all-electron ΔSCF in PySCF: P 2p was, on average over 2 shifts, 0.44 eV (8%) too large; O 1s was, on average over 15 shifts, 0.02 eV (1%) off. In r²SCAN, a cell of twice the area moved six shifts in three clean stacks by up to 0.04 eV (4% of a shift of 1 eV), and a 4 × 4 mesh of k-points by up to 0.01. A shift between two layers includes this model's interface dipole. Its error can only be judged from the band offsets, which have the functional's own error too. In our DFT code's HSE06 its barrier for holes from Si into amorphous SiO₂, as a mean over its interfaces, is 0.91 eV (20%) under the median of 4 laboratories' measurements. Over this study's defects the size checks average 0.02, 0.03 and 0.07 eV at charges 0, ±1 and ±2 (about 9, 3 and 6% of the initial-state changes), though far-reaching forms have none. At ±3 and ±4, where few have one, the correction for the defect's images averages 0.4 eV (25%). No higher charge has one, so those are the least sure. ", "conventions": "A shift is positive where the binding energy is higher, and counts from a layer's mean line in the clean stack: O 1s from that of the amorphous SiO₂. A mean line is that of the layer's regular inner atoms, with their mean initial state and the mean screening of up to three of them. A shift's initial-state part is that of the core's Kohn–Sham level in the ground state, and its final-state part is the rest, which comes from how the hole is screened. Each binding energy is calculated as a difference from the same line in a gas, and put on an absolute scale by the measured P 2p₃/₂ at 136.87 eV in PH₃ (as given in Perry, J. Am. Chem. Soc., 97, 4899, 1975, on an old scale that is probably about 0.2 eV low) and O 1s at 539.9 eV in H₂O (as given in Huang, J. Chem. Theory Comput., 20, 7990, 2024). A shift uses no measured value. The valence edge of Si is its bulk's, at the layer's middle in the clean stack, in each functional's own bands, and a crystal's includes spin–orbit coupling. Its distance from this cell's last filled level is our DFT code's, with r²SCAN's for PBEsol. A measurement from the Fermi level is higher by that level's height over the edge. An IAO charge is an atom's charge in our DFT code's intrinsic atomic orbitals, in HSE06, without the hole. Atoms keep their numbers in the clean stack. A depth counts from the plane that divides two layers, which an interface's own atoms can lie on either side of. Both interfaces are Si(110) under SiO₂. Added atoms follow the last. A change is an atom's binding energy with the defect, less its own in the clean stack. Places in Å count from the defect's centre, with z across the layers.", "mean_lines_of_the_clean_stack": [{"line": "O 1s", "layer": "amorphous SiO₂", "inner_atoms": 34, "of_which_a_hole_counts_in_the_mean": 3, "shift_eV": "the zero", "O 1s binding energy from the valence edge of Si, eV": {"HSE06": 532.06, "r²SCAN": 532.38, "PBEsol": 532.55}, "standard_deviation_of_their_initial_state_shifts_in_PBEsol_eV": 0.11, "slope_of_the_layer's_initial_state_shifts_along_z_in_PBEsol_eV_per_nm": 0.04, "part of the line that is screening by the other layers, in the continuum model, eV": -0.22}], "the_same_atoms_in_the_clean_stack": [{"atom": "O208", "place": "4.1 Å into the amorphous SiO₂ from interface 2", "bonds_angstrom": {"Si147": 1.593, "Si126": 1.598}, "bond_angles_degrees": [165], "iao_charge": -0.93, "O 1s shift, eV": {"HSE06": -0.25, "r²SCAN": -0.22, "PBEsol": -0.23}, "parts_of_PBEsol's_shift_eV": {"initial_state": -0.23, "final_state": 0.0}}, {"atom": "O172", "place": "2.8 Å into the amorphous SiO₂ from interface 2", "bonds_angstrom": {"Si143": 1.591, "Si126": 1.614}, "bond_angles_degrees": [142], "iao_charge": -0.92, "O 1s shift, eV": {"HSE06": -0.08, "r²SCAN": -0.07, "PBEsol": -0.08}, "parts_of_PBEsol's_shift_eV": {"initial_state": 0.03, "final_state": -0.11}}], "with_the_defect": [{"charge": "0", "net_spin_moment_mu_B": 0, "Fermi levels at which our DFT code's HSE06 has it lowest of the charges that stayed at the defect, in eV over the valence edge of Si where that layer comes nearest, in a gap of 1.13 eV": [0.0, 1.13], "place": "4.3 Å into the amorphous SiO₂ from interface 2", "new_bonds_angstrom": {"O172–P232": 1.61, "O204–P232": 1.64, "O208–P232": 1.59}, "atoms_with_a_hole": [{"atom": "P232", "which": "added", "place": "4.3 Å into the amorphous SiO₂ from interface 2", "bonds_angstrom": {"O208": 1.592, "O172": 1.609, "O204": 1.639}, "bond_angles_degrees": [96, 98, 100], "iao_charge": 1.32, "P 2p₃/₂ binding energy from the valence edge of Si, eV": {"HSE06": 132.71, "r²SCAN": 132.88, "PBEsol": 132.83}}, {"atom": "O208", "which": "bonded to the added P", "place": "4.0 Å into the amorphous SiO₂ from interface 2", "bonds_angstrom": {"P232": 1.592, "Si147": 1.598}, "bond_angles_degrees": [166], "iao_charge": -0.88, "O 1s shift, eV": {"HSE06": -0.23, "r²SCAN": -0.19, "PBEsol": -0.19}, "parts_of_PBEsol's_shift_eV": {"initial_state": 0.06, "final_state": -0.25}, "change_eV": {"HSE06": 0.02, "r²SCAN": 0.04, "PBEsol": 0.04}, "parts_of_PBEsol's_change_eV": {"initial_state": 0.29, "final_state": -0.25}}, {"atom": "O172", "which": "bonded to the added P", "place": "2.9 Å into the amorphous SiO₂ from interface 2", "bonds_angstrom": {"Si143": 1.597, "P232": 1.609}, "bond_angles_degrees": [146], "iao_charge": -0.87, "O 1s shift, eV": {"HSE06": -0.09, "r²SCAN": -0.07, "PBEsol": -0.08}, "parts_of_PBEsol's_shift_eV": {"initial_state": 0.27, "final_state": -0.35}, "change_eV": {"HSE06": -0.01, "r²SCAN": 0.0, "PBEsol": 0.01}, "parts_of_PBEsol's_change_eV": {"initial_state": 0.24, "final_state": -0.23}}], "near_atoms_angstrom": {"P232": [0.0, 0.0, 0.0], "O208": [-1.25, -0.92, 0.37], "O172": [0.77, -0.19, 1.4], "O204": [0.82, -1.08, -0.92], "Si139": [0.48, -1.3, -2.49], "Si143": [2.2, -0.24, 2.12], "O194": [0.28, 0.14, -3.15], "Si147": [-2.59, -1.78, 0.37], "O210": [-0.93, -2.09, -2.66], "O164": [1.4, 3.32, 0.72], "O212": [3.14, 0.98, 1.64], "O199": [2.98, -1.61, 1.77], "O215": [-3.71, -0.92, -0.43], "O203": [-2.38, -3.21, -0.35], "O196": [-2.98, 2.02, 1.9], "O169": [-2.88, -2.16, 1.92], "O218": [-0.8, 3.37, 2.17]}, "PBEsol's initial-state changes of the near atoms' lines, with no hole, eV": {"O208 1s": 0.29, "O172 1s": 0.24, "O204 1s": 0.27, "Si139 2p": 0.09, "Si143 2p": 0.1, "O194 1s": 0.01, "Si147 2p": 0.11, "O210 1s": 0.05, "O164 1s": -0.04, "O212 1s": 0.02, "O199 1s": 0.0, "O215 1s": 0.09, "O203 1s": 0.01, "O196 1s": -0.01, "O169 1s": -0.01, "O218 1s": -0.02}}], "agreement_of_the_functionals_on_the_changes": {"margin": 0.1, "all methods": {"on_each_atom's_sign": {"agree": 0, "disagree": 0, "too_close_to_tell": 2}, "on_each_pair's_order": {"agree": 0, "disagree": 0, "too_close_to_tell": 1}}, "r²SCAN against HSE06": {"on_each_atom's_sign": {"agree": 0, "disagree": 0, "too_close_to_tell": 2}, "on_each_pair's_order": {"agree": 0, "disagree": 0, "too_close_to_tell": 1}, "mean_difference": 0.015, "mean_absolute_difference_as_percent_of_the_mean_size": null, "mean_absolute_difference_in_changes_between_atoms_as_percent_of_their_mean_size": null}, "PBEsol against HSE06": {"on_each_atom's_sign": {"agree": 0, "disagree": 0, "too_close_to_tell": 2}, "on_each_pair's_order": {"agree": 0, "disagree": 0, "too_close_to_tell": 1}, "mean_difference": 0.02, "mean_absolute_difference_as_percent_of_the_mean_size": null, "mean_absolute_difference_in_changes_between_atoms_as_percent_of_their_mean_size": null}}, "median minutes for one hole on 32 CPUs, with each functional starting from the last one's orbitals": {"PBEsol": 2.6, "r²SCAN": 3.4, "HSE06": 12.0}, "run_times": ["single points of the ground state in VASP, in PBEsol, then r²SCAN, then HSE06, 2 runs (230 to 231 atoms): 1,130 to 1,434 s each on 32 vCPUs (AMD EPYC).", "single points with a core hole in VASP, in PBEsol, then r²SCAN, then HSE06, 8 runs (230 to 231 atoms): 837 to 1,718 s each on 32 vCPUs (AMD EPYC, Intel Xeon)."]}